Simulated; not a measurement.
{"property": "capture of carriers at a defect's level", "host": "monoclinic HfO₂", "formula": "HfO2", "space_group": "P2_1/c", "defect": "C on a site of O next to Sc on a site of Hf", "symbol": "C_O–Sc_Hf", "level": "(0/-1)", "lies_on": "site 1 of O's 2 kinds (4 Hf at a mean 2.20 Å in the crystal)", "method": "Every value is calculated by DFT, and not measured, in our plane-wave PAW DFT code. Each is under its method's name: the screened hybrid HSE06; DD-r²SCAN, which is r²SCAN with a share of 1/ε∞ = 0.22 of unscreened exact exchange; the middle-range hybrid HISS; or plain r²SCAN, whose gap is too narrow. The cell has 144 sites, on r²SCAN's lattice, with one mean-value k-point and smooth cutoffs centred on 510 eV (HSE06 and HISS) and 540 eV (DD-r²SCAN and r²SCAN). Each charge's start came from a search of many sites, shapes and spins in r²SCAN and HSE06, on an earlier build. HSE06 relaxed those starts. To find two states that a downhill path joins, one charge's structure is then given the other charge and relaxed. Each method relaxed both states at those spins, and followed each along the line through the minima, with closed shells kept unpolarised. Lower electronic states were searched for at both minima's structures, and not at the other points. The points take a looser SCF tolerance than the default, which moved a test's energy by under 0.2 meV. Where the carrier leaves its orbital on the defect, the difference of the two curves is extended as a straight line. Levels have Kumagai and Oba's correction (Phys. Rev. B 89, 195205), and count from that method's own band edges. The ions beyond the cell are added, as a second vibration that a point charge displaces, to the relaxation energies, Huang–Rhys factors, light, barriers and cross-sections. Cross-sections follow Alkauskas, Yan and Van de Walle (Phys. Rev. B 90, 075202), on each method's anharmonic curves. All take HSE06's electron–phonon coupling with the bands within 26 meV of the edge, uncorrected for the cell's charge, and a point charge's Sommerfeld factor at HSE06's harmonic mean mass. That analysis is by our own code. There is no spin–orbit coupling, dispersion term, vibrational entropy or narrowing of the gap by vibrations.", "lab_check": {"result": "This kind missed most of the marks that were set before it was compared with measurements. Only its levels passed. The figures are HSE06's, mostly for Si, Ge and GaN, and no gate oxide or silicon nitride was checked.", "levels": "Passed in HSE06 and DD-r²SCAN, and missed in the other two. 55 of 57 were found, and missed by 0.13 eV on average (10% of the gap), and by up to 0.67. DD-r²SCAN's missed by 0.13, HISS's by 0.18 and r²SCAN's by 0.28. Differences within a host missed by 0.14 eV, which is 90% of their mean size, though those over 0.2 eV had the right sign in 93% of pairs. The only three in oxides (Ga₂O₃ and ZnO) were all about 0.4 eV too shallow (34 to 71% of their depth). HSE06's gaps of GaN and AlN are 8% too narrow, and the other hybrids' 5 to 16% too wide. Oxides' gaps may be further off.", "relaxation_energies": "Missed. 20 were too large by 0.17 eV on average (53% of the measured mean), as an offset and not a factor, and the other hybrids' were larger still. In GaN about 0.07 eV of that comes from how the measured ones are defined. Changes within a host were good to 28%, and those over 0.1 eV had the right sign in 96% of pairs. Ten phonon energies were 37% too low, largely as they leave out the ions beyond the cell.", "light": "Missed. All 16 energies were too low, by 0.45 eV on average (17%; DD-r²SCAN's missed by 12% and HISS's by 11%) and by up to 1.3 in ZnO, though changes over 0.2 eV within a host all had the right sign. Ten widths in GaN were within 11% on average, but their order was unreliable.", "cross_sections": "Missed badly. 30 of 44 got a value. The 16 that release under three times their relaxation energy were off by a median factor of 10, and by up to 10⁵. The other 14 were off by a median factor of about 6,000, and by up to 10¹⁰ or more, nearly all too low, as were all 7 at attractive centres.", "barriers": "Missed. The cross-sections' own had a value for only 11, which missed by 0.02 eV on average, or as much as their size. Of the 16 classical barriers on the curves, 8 were under 0.1 eV, and the rest were 0.12 to 2.3 eV. So a high barrier or a small cross-section here doesn't show that the real capture is slow."}, "known_error": "A random sample, of 69 levels of 25 defects, was repeated in HSE06 in a cell about twice as large, at one k-point. In gaps over 2 eV the levels moved by 0.3% of the gap on average, the relaxation energies by 1.5% of their mean and the barriers by 5% of theirs. In narrower gaps those were 1.3%, 7% and 27%, the last mostly in a few cases. Cross-sections typically moved under twofold, but at worst by over 10⁵ (in Ge). By the later, fuller set of those repeats, about one in nine distances between the minima, and one in seven Huang–Rhys factors, moved by 10% or more. Searching 26 crossings in all coordinates changed their barriers by about 20% of their mean, and lowered 5 by over 0.1 eV. In a small cell, VASP's HSE06 repeated 172 sums of the two relaxation energies to 0.3% of their mean in the wider gaps, and to 0.5% in the narrower. In one more it ended in another electronic state, and was 55% higher. A barrier that rests on an extended curve is rough. Searching 61 defects again, with three times the random moves, found a lower state at 7 of their 183 stable charges (4%).", "definitions": "Q is the mass-weighted distance along the straight line from the higher charge's minimum (x = 0) to the lower's (x = 1). A charge's relaxation energy is its energy at the other's structure above its own minimum. Its phonon energy is from the cell's curvature along Q about that minimum, and its Huang–Rhys factor counts the phonons in its relaxation. A barrier on the curves is the least classical energy at which the two states meet, with the carrier at its band's edge. Tunnelling or a crossing off the line can make a real activation energy far lower, and a repulsive centre's field adds to it. Marcus's is (released − λ)²/4λ, for the mean relaxation energy λ, where the two are within twofold. A capture is inverted if it releases more than the final charge's relaxation energy. Light's energies are vertical ones, between the level and that band's edge. They're given where they lie in the gap and both charges keep the carrier on the defect, and don't show that it glows. A width is at half height, for a Gaussian. It takes one vibration along the line for all those in the cell, and so is narrower than they would give wherever soft and stiff ones both take part. A cross-section is for direct capture by many phonons alone, into one final structure, and is the coefficient over √(3kT/m), with the density-of-states mass. It leaves out capture through excited or hydrogen-like states, other vibrations, Auger capture and light, so a real one can be far larger. The carrier is taken to be in its band, though many oxides trap holes by themselves. A host's atom between the sites, with an empty site beside it, has sometimes just swung aside by about 1 Å, with its bonds whole. A small v is a vacancy.", "notes_with_values_in_HSE06_unless_they_name_another_method": ["In this host HSE06 traps a hole with no defect, about 0.11 eV from its band's edge. So a defect binds one only by as much as its level is deeper than that.", "Some of these results are doubtful; see the notes after them."], "band_gap_eV": {"HSE06": 5.72, "DD-r²SCAN": 6.58, "HISS": 6.58, "r²SCAN": 4.59}, "level_above_valence_band_eV": {"HSE06": 3.25, "DD-r²SCAN": 3.75, "HISS": 3.89, "r²SCAN": 2.47}, "distance_between_the_minima_u½Å": {"HSE06": 2.97, "DD-r²SCAN": 2.98, "HISS": 3.0, "r²SCAN": 2.94}, "longest_move_of_an_atom_Å": {"HSE06": 0.15, "DD-r²SCAN": 0.15, "HISS": 0.15, "r²SCAN": 0.17}, "part_of_each_relaxation_energy_from_ions_beyond_the_cell_eV": 0.28, "states": [{"charge": 0, "net_spin_μB": 1, "structure_in_HSE06": "One C lies 0.62 Å from a 4-fold site of O, with 1 O at 1.44 Å, 3 Hf at 2.12 to 2.41 Å and 1 Sc at 2.60 Å. One Sc lies on a 7-fold site of Hf, with 6 O at 2.05 to 2.35 Å and 1 C at 2.60 Å. Those two atoms are 2.60 Å apart.", "relaxation_energy_eV": {"HSE06": 1.27, "DD-r²SCAN": 1.31, "HISS": 1.36, "r²SCAN": 1.19}, "phonon_energy_meV": {"HSE06": 32, "DD-r²SCAN": 33, "HISS": 34, "r²SCAN": 32}, "Huang_Rhys_factor": {"HSE06": 34.0, "DD-r²SCAN": 35.0, "HISS": 36.0, "r²SCAN": 32.0}}, {"charge": -1, "net_spin_μB": 0, "structure_in_HSE06": "One C lies 0.47 Å from a 4-fold site of O, with 1 O at 1.63 Å, 3 Hf at 2.08 to 2.26 Å and 1 Sc at 2.42 Å. One Sc lies on a 7-fold site of Hf, with 6 O at 2.08 to 2.34 Å and 1 C at 2.42 Å. Those two atoms are 2.42 Å apart.", "relaxation_energy_eV": {"HSE06": 1.22, "DD-r²SCAN": 1.26, "HISS": 1.3, "r²SCAN": 1.16}, "phonon_energy_meV": {"HSE06": 29, "DD-r²SCAN": 30, "HISS": 30, "r²SCAN": 29}, "Huang_Rhys_factor": {"HSE06": 35.0, "DD-r²SCAN": 36.0, "HISS": 37.0, "r²SCAN": 34.0}}], "electron_capture": {"reaction": "C_O–Sc_Hf(0) + e⁻ → C_O–Sc_Hf(-1)", "centre": "neutral", "energy_released_eV": {"HSE06": 2.47, "DD-r²SCAN": 2.83, "HISS": 2.69, "r²SCAN": 2.12}, "Marcus's_barrier_eV": {"HSE06": 0.3, "DD-r²SCAN": 0.47, "HISS": 0.34, "r²SCAN": 0.19}, "emitted_light_eV": {"HSE06": 1.25, "DD-r²SCAN": 1.57, "HISS": 1.38, "r²SCAN": 0.96}, "its_width_at_0_K_eV": {"HSE06": 0.53, "DD-r²SCAN": 0.54, "HISS": 0.55, "r²SCAN": 0.51}, "absorbed_light_that_frees_the_carrier_eV": {"HSE06": 3.74, "DD-r²SCAN": 4.13, "HISS": 4.05, "r²SCAN": 3.31}, "direct_multiphonon_cross_section_at_300_K_cm²": {"HSE06": 2.2e-18, "DD-r²SCAN": 3.3e-20, "HISS": 6.4e-19, "r²SCAN": 4.6e-17}, "its_range_among_the_hybrids_in_decades": 1.8, "in_HSE06": {"coupling_eV_per_u½Å": 0.023, "coupling_taken_at": "C_O–Sc_Hf(-1)", "Sommerfeld_factor_at_300_K": 1.0, "coefficient_at_300_K_cm³_per_s": 2e-11, "cross_section_cm²": {"150 K": 5.5e-19, "450 K": 8.6e-18}, "its_activation_energy_near_300_K_eV": 0.08}}, "hole_capture": {"reaction": "C_O–Sc_Hf(-1) + h⁺ → C_O–Sc_Hf(0)", "centre": "attractive", "energy_released_eV": {"HSE06": 3.25, "DD-r²SCAN": 3.75, "HISS": 3.89, "r²SCAN": 2.47}, "barrier_rests_on_an_extended_curve_in": "r²SCAN", "Marcus's_barrier_eV": {"HSE06": 0.8, "DD-r²SCAN": 1.19, "HISS": 1.23, "r²SCAN": 0.35}, "emitted_light_eV": {"HSE06": 1.98, "DD-r²SCAN": 2.45, "HISS": 2.53, "r²SCAN": 1.27}, "its_width_at_0_K_eV": {"HSE06": 0.54, "DD-r²SCAN": 0.54, "HISS": 0.56, "r²SCAN": 0.52}, "absorbed_light_that_frees_the_carrier_eV": {"HSE06": 4.47, "DD-r²SCAN": 5.01, "HISS": 5.19, "r²SCAN": 3.62}, "doubts_on_the_cross_section": "The coupling along the line is very weak, as it is where symmetry forbids it, so other vibrations, or a band just past the edge, may carry the capture. An attractive centre often captures much faster through its hydrogen-like states.", "direct_multiphonon_cross_section_at_300_K_cm²": {"HSE06": 5e-24, "DD-r²SCAN": "under 1e-24", "HISS": "under 1e-24", "r²SCAN": 1e-19}, "in_HSE06": {"coupling_eV_per_u½Å": 0.0013, "coupling_taken_at": "C_O–Sc_Hf(0)", "Sommerfeld_factor_at_300_K": 15.0, "coefficient_at_300_K_cm³_per_s": 3.3e-17, "cross_section_cm²": {"150 K": "under 1e-24", "450 K": 9.4e-23}, "its_activation_energy_near_300_K_eV": 0.16}}, "agreement_between_methods": {"the_level_lies": {"in the gap's upper half": "HSE06, DD-r²SCAN, HISS and r²SCAN"}, "the_lower_barrier_on_the_curves_is": {"the electron's": "HSE06, DD-r²SCAN, HISS and r²SCAN"}, "the_electron's_capture_is": {"inverted": "HSE06, DD-r²SCAN, HISS and r²SCAN"}, "the_hole's_capture_is": {"inverted": "HSE06, DD-r²SCAN, HISS and r²SCAN"}, "range_of_λ_among_the_hybrids_as_percent_of_its_mean": 7}, "atoms_in_HSE06": {"orbital_that_takes_the_carrier": "By Löwdin's projections at x = 0.5 and one k-point, which can make like atoms differ, it has 50% on C1 (mostly p), 13% on O1 (mostly p) and 8% on Hf3 (mostly d), and 1% on the half of the atoms that is furthest from the defect.", "bonds_and_near_distances_that_change_most_Å_from_0_to_-1": ["O1–C1 1.435 → 1.631", "C1–Sc1 2.603 → 2.416", "Hf3–C1 2.415 → 2.262", "Hf4–O1 2.594 → 2.447", "Hf3–O10 2.036 → 2.134", "O4–Sc1 2.100 → 2.175"], "columns": "atom | place at x = 0, in Å from the defect's middle | move to x = 1, in Å | moments at x = 0 and 1, in μB | Bader charges likewise", "nearest_atoms": ["C1 | -0.61 -0.80 -0.83 | 0.15 0.00 0.04 | 0.48 0.00 | -0.65 -1.18", "Sc1 | 0.61 0.80 0.83 | -0.07 -0.04 -0.06 | 0.04 0.00 | 2.16 2.15", "O1 | -1.90 -1.09 -1.38 | 0.01 -0.12 -0.08 | 0.18 0.00 | -1.21 -1.19", "O2 | 2.29 -0.34 1.08 | -0.01 0.00 -0.01 | 0.00 0.00 | -1.36 -1.36", "O3 | 1.79 2.29 0.06 | -0.01 -0.01 -0.01 | 0.00 0.00 | -1.35 -1.36", "O4 | 1.36 1.45 2.68 | -0.02 -0.02 0.00 | 0.00 0.00 | -1.35 -1.35", "Hf1 | -1.68 -1.94 0.60 | 0.05 0.07 -0.04 | 0.04 0.00 | 2.63 2.61", "O5 | -0.99 1.89 1.78 | -0.02 0.00 -0.01 | 0.00 0.00 | -1.41 -1.41", "Hf2 | -1.08 0.55 -2.45 | -0.01 -0.04 0.08 | 0.03 0.00 | 2.66 2.65", "O6 | -0.51 -0.84 2.06 | 0.00 0.01 0.02 | 0.01 0.00 | -1.40 -1.40", "O7 | -0.52 1.90 -0.92 | -0.02 0.05 -0.01 | 0.03 0.00 | -1.40 -1.40", "Hf3 | 1.02 -2.27 -1.85 | -0.07 0.04 0.02 | 0.10 0.00 | 2.72 2.70", "O8 | -0.54 -3.45 -0.80 | 0.00 -0.07 0.00 | 0.02 0.00 | -1.40 -1.40", "O9 | 0.44 -0.76 -3.33 | 0.00 0.00 -0.02 | 0.01 0.00 | -1.41 -1.41", "Hf4 | -4.14 -2.31 -1.82 | 0.09 0.02 0.01 | 0.00 0.00 | 2.76 2.76", "O10 | 2.21 -3.76 -2.55 | -0.01 -0.04 0.00 | 0.02 0.00 | -1.35 -1.37"]}, "curves_in_HSE06": {"columns": "x | Q in u½Å | the cell's energy in eV above its own minimum, of C_O–Sc_Hf(0) | of C_O–Sc_Hf(-1). Brackets mark a point that the curve leaves out, as one charge's electrons are changing their state there or before it, and a dash one that wasn't obtained.", "points": ["-1.40 | -4.15 | 2.625 | (5.606)", "-1.06 | -3.14 | 1.422 | 4.145", "-0.72 | -2.12 | 0.619 | 2.854", "-0.36 | -1.08 | 0.153 | 1.779", "0.00 | 0.00 | 0.000 | 0.940", "0.25 | 0.74 | 0.067 | 0.523", "0.50 | 1.49 | 0.259 | 0.231", "0.75 | 2.23 | 0.567 | 0.057", "1.00 | 2.97 | 0.984 | 0.000", "1.39 | 4.13 | 1.831 | 0.138", "1.82 | 5.40 | 2.999 | 0.598", "2.25 | 6.68 | (4.376) | 1.400", "2.70 | 8.03 | – | 2.600"]}, "host_crystal": {"primitive_cell_Å": ["5.1136 0.0000 -0.0068", "0.0000 5.1816 0.0000", "-0.8647 0.0000 5.2237"], "supercell_matrix": [[-1, 2, -1], [1, 2, 1], [2, -1, -1]], "nearest_image_Å": 12.4, "means_over_directions_in_r²SCAN": {"optical_permittivity": 4.55, "static_permittivity": 17.6, "mean_longitudinal_optical_phonon_meV": 83}, "masses_of_one_band_and_valley_in_HSE06": {"electron": {"density_of_states": 1.6, "harmonic_mean": 1.3}, "hole": {"density_of_states": 3.1, "harmonic_mean": 2.7}}}, "notes_on_the_results": {"notes_with_values_in_HSE06_unless_they_name_another_method": ["This C_O–Sc_Hf(0) lies 0.52 eV above the lowest that was found at that charge, which lies on site 2 of O's 2 kinds (3 Hf at a mean 2.08 Å in the crystal). The level between the two charges' lowest states, which needs a change of site, is at 3.76 eV from the valence band's edge.", "C_O–Sc_Hf(-1) is never the lowest charge (a negative U), by at least 0.33 eV: 0 and -2 are equal at 3.43 eV from the valence band's edge, though their lowest states and its own aren't all on one kind of site.", "In r²SCAN the search's lowest C_O–Sc_Hf(-1) had a net spin of 2 μB, but that method's values here are at HSE06's spin.", "In the search for starts this pair at -1 lay above its separated parts at every Fermi level, so there it isn't bound, and would last only while they can't move."]}, "run_times": ["HSE06 relaxation and search for lower electronic states in our DFT code, 4 runs (144 atoms): 31 to 38 s each on one H100.", "HSE06 in our DFT code: both charges' relaxations, the points of both curves, and the searches for lower electronic states (144 atoms): 261 s on one H100.", "HSE06 relaxation of the perfect supercell, and band edges in the primitive cell, in our DFT code (144 atoms): 19 s on one H200.", "HSE06 electron–phonon couplings with the band edges in our DFT code (144 atoms): 154 s on one H100.", "DD-r²SCAN in our DFT code: both charges' relaxations, the points of both curves, and the searches for lower electronic states (144 atoms): 318 s on one H100.", "DD-r²SCAN relaxation of the perfect supercell, and band edges in the primitive cell, in our DFT code (144 atoms): 17 s on one H200.", "HISS in our DFT code: both charges' relaxations, the points of both curves, and the searches for lower electronic states (144 atoms): 343 s on one H100.", "HISS relaxation of the perfect supercell, and band edges in the primitive cell, in our DFT code (144 atoms): 49 s on one H200.", "r²SCAN in our DFT code: both charges' relaxations, the points of both curves, and the searches for lower electronic states (144 atoms): 1,313 s on 32 vCPUs (AMD EPYC 9755).", "r²SCAN relaxation of the perfect supercell, and band edges in the primitive cell, in our DFT code (144 atoms): 20 s on 32 vCPUs (AMD EPYC)."]}